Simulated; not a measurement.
{"formula": "C4H6N4O8", "space_group": "P-1", "property": "band gap", "method": {"name": "HSE06, without phonons or spin–orbit coupling, but for the values that name the coupling", "program": "dft", "known_error": "In our tests on crystals of molecules or rare-gas atoms, HSE06's gap was 2 to 4.6 eV narrower than our G₀W₀'s and 3.8 narrower than one measured band gap, though 0.3 above one edge of absorption."}, "notes": ["HSE06's band edges were sought on its k-mesh, at points where the ground state's bands lie at or near their edges, and where its own levels pointed to a narrower gap. So a place that symmetry doesn't fix is usually taken from those bands, and is only rough.", "Coordinates of k are in the reciprocal axes of the conventional cell."], "values": {"band_gap_eV": 5.18, "gap_type": "indirect", "valence_top_at": "near k = (0.14, 0, 0.24)", "conduction_bottom_at": "zone-boundary point k = (0, 0.5, 0)", "least_direct_gap_eV": 5.26, "least_direct_gap_at": "near k = (0.13, −0.03, 0.16)", "band_gap_with_spin_orbit_eV": 5.18}, "structure": {"cell": {"a": 5.889, "b": 7.085, "c": 11.239, "alpha": 77.47, "beta": 77.4, "gamma": 70.22}, "sites": [["C", "2i", 0.0291, 0.0929, 0.1613], ["C", "2i", 0.0774, 0.6604, 0.6247], ["C", "2i", 0.2226, 0.8075, 0.7742], ["C", "2i", 0.2406, 0.6201, 0.7195], ["H", "2i", 0.027, 0.9626, 0.126], ["H", "2i", 0.0869, 0.1991, 0.0848], ["H", "2i", 0.1104, 0.261, 0.3399], ["H", "2i", 0.0863, 0.516, 0.6021], ["H", "2i", 0.1405, 0.7525, 0.542], ["H", "2i", 0.1572, 0.0409, 0.2268], ["O", "2i", 0.1158, 0.3282, 0.8023], ["O", "2i", 0.1479, 0.0588, 0.599], ["O", "2i", 0.2276, 0.4598, 0.9277], ["O", "2i", 0.3642, 0.8537, 0.9432], ["O", "2i", 0.3868, 0.3655, 0.1701], ["O", "2i", 0.3933, 0.6565, 0.3082], ["O", "2i", 0.4205, 0.37, 0.4308], ["O", "2i", 0.4873, 1.003, 0.6647], ["N", "2i", 0.188, 0.4537, 0.8272], ["N", "2i", 0.2964, 0.9715, 0.6674], ["N", "2i", 0.4172, 0.7586, 0.8588], ["N", "2i", 0.5046, 0.5193, 0.6563]], "relaxed_in": "r²SCAN+rVV10", "starting_structure": "a measured one from the Crystallography Open Database"}, "ground_state": {"method": "r²SCAN+rVV10", "program": "dft", "energy_above_hull_meV_per_atom": 759, "band_gap_eV": 3.72, "magnetic_order": "none"}, "notes_on_the_results": {"notes": ["Spin–orbit coupling doesn't change the gap in r²SCAN on this structure, and so is taken not to change HSE06's.", "The remaining notes are on the crystal's structure and ground state.", "Its volume ends 8% smaller than in the measured structure from which it began. The calculation leaves out thermal and zero-point expansion."]}, "run_times": {"this_property": ["HSE06 single point with band energies (44 atoms, 18 k-points, bands at 8 k-points): 22 s on 16 vCPUs (AMD EPYC).", "r²SCAN single point, 2 runs (44 atoms): 5 s (24 k-points) and 17 s (112 k-points) on 16 vCPUs (AMD EPYC).", "r²SCAN single point with band energies, 3 runs (44 atoms, 24 k-points): from 8 s (bands at 15 k-points) to 13 s (bands at 114 k-points) on 16 vCPUs (AMD EPYC), summing to 30 s.", "r²SCAN+SOC single point with band energies (44 atoms, 24 k-points, with a search for the band edges over many further k-points): 23 s on 16 vCPUs (AMD EPYC).", "Together these used 26 vCPU-minutes.", "Of these, the runs added for a study of the band edges with spin–orbit coupling (methods run: r²SCAN, r²SCAN+SOC) used 20 vCPU-minutes.", "A calculation may also rest on runs that weren't added for it."]}}